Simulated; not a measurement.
{"formula": "CoC2O4·2H2O", "space_group": "C2/c", "property": "a calculation that gave no result", "of": {"calculation": "magnetocrystalline anisotropy", "settings": {"functional": "r2SCAN", "self-consistent": false}}, "method": {"name": "magnetocrystalline anisotropy, for the crystal as relaxed in r²SCAN+U+rVV10 (U = 2.3 eV on Co)", "program": "dft"}, "notes": ["The remaining notes are on the crystal's structure and ground state.", "In our tests on oxides, the gap in r²SCAN with a U missed measured ones by 0.5 eV on average, and was about as often too wide as too narrow.", "r²SCAN+U+rVV10 can choose the wrong magnetic order, or give one to a crystal that really has none."], "structure": {"cell": {"a": 11.061, "b": 5.441, "c": 9.382, "beta": 124.47}, "sites": [["Co", "4e", 0, 0.0605, 0.25], ["H", "8f", 0.1681, 0.1531, 0.1434], ["H", "8f", 0.2307, 0.3784, 0.6522], ["C", "8f", 0.0511, 0.4382, 0.8505], ["O", "8f", 0.0885, 0.3565, 0.4247], ["O", "8f", 0.0888, 0.2327, 0.9235], ["O", "8f", 0.1837, 0.0559, 0.2403]], "relaxed_in": "r²SCAN+U+rVV10 (U = 2.3 eV on Co)", "starting_structure": "a measured one from the Crystallography Open Database"}, "ground_state": {"method": "r²SCAN+U+rVV10", "program": "dft", "energy_above_hull_meV_per_atom": 41, "magnetic_order": "antiferromagnetic"}, "notes_on_the_results": {"notes": ["The anisotropy is not settled, since the spins' response to spin–orbit coupling comes out unstable. An unstable response may be the method's fault, or the calculated collinear order may be no minimum.", "The remaining notes are on the crystal's structure and ground state.", "Its volume ends 6% smaller than in the measured structure from which it began. The calculation leaves out thermal and zero-point expansion."]}, "run_times": {"this_calculation": ["r²SCAN single point with force-theorem magnetic anisotropy, stopped by an error, 3 runs (52 atoms, 24 k-points, spin-polarised): 3.1 to 6.8 min each on 16 vCPUs (AMD EPYC), summing to 15 min."]}}